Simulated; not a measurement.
{"title": "an adsorbed AlCl taking Cl from the terrace, and leaving as AlCl₂, on RuAl(110) with 6 Cl on the cell's terrace", "sort": "a metal adatom's uptake of a ligand, and its desorption", "process": "chemical etching, by neutral molecules or atoms in a vacuum, with no ions, light or solvent", "equation": "*AlCl + *Cl → AlCl₂(g)", "notation": "A star marks an atom or group that is bound to the metal, and (g) one molecule in the gas. The adatom is written with every ligand that touches it, whether or not that also touches the terrace.", "surface": "RuAl(110), with one Al adatom as *AlCl, and 6 further Cl on the terrace in each cell (6.0 per nm²). A learned potential relaxed 240 arrangements, and DFT 3 of the lowest that have just those ligands on the adatom, a further Cl near it and a whole terrace. The lowest that kept those ligands and the terrace in DFT is used, and another form may be lower.", "series": [{"series": "A metal's adatom takes a ligand from the terrace and desorbs (the element that it takes: Cl; the atoms of that element that it already has: 1; its other ligands, which are O atoms: 0; the atoms of that element on the cell's terrace: 6)", "what_changes": "the metal and its face", "here": "Al on RuAl(110)"}, {"series": "A metal's adatom takes a ligand from the terrace and desorbs (the metal and its face: Al on RuAl(110); the element that it takes: Cl; its other ligands, which are O atoms: 0; the atoms of that element on the cell's terrace: 6)", "what_changes": "the atoms of that element that it already has", "here": 1}, {"series": "A metal's adatom takes a ligand from the terrace and desorbs (the metal and its face: Al on RuAl(110); the element that it takes: Cl; the atoms of that element that it already has: 1; its other ligands, which are O atoms: 0)", "what_changes": "the atoms of that element on the cell's terrace", "here": 6}], "method": {"slab": "The slab was cut from the bulk crystal, with 4 atomic layers. The lowest 2 are held at the bulk's places. For this record DFT relaxed all but the 32 held atoms of the slab's 72 (Al₃₃Ru₃₂Cl₇), in a periodic cell of 11.91 by 10.31 Å at 125° (1.00 nm²) that is 22.5 Å high.", "dft": "Plane-wave PAW DFT, with a cutoff of 510 eV (around which the plane waves fade out), a 3×3 mesh of k-points centred on Γ, Gaussian smearing of 0.2 eV and a dipole correction. Each gas is one molecule in a box, at the same cutoff. Structures were converged on r²SCAN+rVV10's own forces, to 0.03 eV/Å unless a doubt says otherwise, by our optimiser, in which a learned potential only chooses the next point. Each energy is then a single point with a search for lower electronic states, magnetic ones included. The values in rev-vdW-DF2 and RPBE are such single points on r²SCAN+rVV10's structures, and not those methods' own minima or saddles. RPBE has no dispersion term, so can put a state that dispersion binds, as it does a large adsorbed molecule, far too high. The values on a finer k-mesh are single points on the same structures.", "search": "Paths were searched with the potential PET-MAD (PET-MAD-S 1.6, learned from r²SCAN without spin), with D3(BJ) added. From 8 choices of reacting atoms it relaxed 380 poses with the bonds half made, tried to climb from 10 of them to saddles, and drove the bonds from 40 other starts, and found 44 paths, repeats included. The choices were of these sorts: with Cl pulled along the terrace; with Cl pulled off the terrace. 4 of the lowest paths were then tried in DFT. The record gives the lowest, preferring those without side reactions. Each saddle has a negative curvature in DFT, and was followed down on both sides. A lower path, or another reaction altogether, may exist. Beside those counts, a second search from 50 new starts, with another learned potential, offered DFT two further paths. Lastly, a learned potential tried 46 hops, turns and uptakes, in search of a lower route, with any minima that the terrace's symmetry or an exchange of like atoms relates taken as one. That gave none.", "zero_point_terms": "They are harmonic, from the vibrations of 9 atoms at and around the reacting bonds, with all the others held.", "warnings": "The optimiser's points go through the program's interface for dynamics, which can warn of a trajectory's energy whenever the search jumps to an unrelated structure. A real change of electronic state at a given structure shows against its single point, and is then listed as a doubt."}, "known_errors": ["This sort of step hasn't been checked against measurements. In a related check of 14 measured bonds of H, O, Cl and I atoms to metals, r²SCAN+rVV10 overbound by a mean 12% (28% in the four with a halogen), where RPBE erred by 5%.", "In 25 such steps whose site and path were searched again, from other seeds and harder, the barrier moved by a mean 0.09 eV (16%). It fell by 0.1 to 0.2 eV in four, and rose by 0.1 to 0.5 eV in six. ", "Energies are electronic ones, extrapolated to no smearing, with no zero-point, thermal or entropy terms and no spin–orbit coupling. They hold for this slab and coverage, and the slab's size wasn't varied for this case.", "The adatom stands for one that a step edge, an ion or earlier etching has supplied, and the cost of making it isn't included. Real metals often etch through a thicker reacted layer, or as dimers and trimers, which weren't calculated."], "doubts": ["The leaving molecule has an open shell, for which semilocal DFT without spin–orbit coupling is less sure. That bears only on the energies to the gas.", "Some of these results are doubtful; see the notes after them."], "reacting_bonds": {"mechanism_searched": "The adatom binds one more Cl, which may also stay bound to the terrace. The path ends at the adsorbed AlCl₂, if that has a minimum, and the desorption is then given only as an energy.", "bonds_to_form": ["Al65–Cl68"], "bonds_free_to_break_or_stay": ["Al62–Cl68", "Ru55–Cl68"]}, "outcome": "One saddle was found on the path. The step's largest rise is from the surface before the step to the products apart. At the path's end the new ligand is on 1 terrace atom.", "values": [{"quantity": "barrier", "definition": "The energy of the saddle less that of the surface before the step.", "eV": {"r²SCAN+rVV10": 0.29, "rev-vdW-DF2": 0.22, "RPBE": 0.13, "r²SCAN+rVV10 on a finer k-mesh": 0.29}, "agreement": "The slab's 2 methods with dispersion span 0.07 eV, or 24% of r²SCAN+rVV10's value.", "zero_point_term_to_add_eV": {"r²SCAN+rVV10": -0.02}}, {"quantity": "reverse barrier", "definition": "The energy of the saddle less that of the path's end.", "eV": {"r²SCAN+rVV10": 0.1, "rev-vdW-DF2": 0.12, "RPBE": 0.15, "r²SCAN+rVV10 on a finer k-mesh": 0.1}, "agreement": "The slab's 2 methods with dispersion span 0.02 eV.", "zero_point_term_to_add_eV": {"r²SCAN+rVV10": -0.02}}, {"quantity": "largest rise", "definition": "Each method's own largest rise from one state to a later one, between the reactants and the products, among the states that it calculated. In r²SCAN+rVV10 it's from the surface before the step to the products apart.", "eV": {"r²SCAN+rVV10": 3.98, "rev-vdW-DF2": 3.61, "RPBE": 2.53, "r²SCAN+rVV10 on a finer k-mesh": 3.98}, "agreement": "The slab's 2 methods with dispersion span 0.37 eV, or 9% of r²SCAN+rVV10's value.", "zero_point_term_to_add_eV": {"r²SCAN+rVV10": -0.06}}, {"quantity": "reaction energy", "definition": "The energy of the products apart less that of the surface before the step. It's negative where the step releases energy. The surface after is the lowest of 6 relaxed forms.", "eV": {"r²SCAN+rVV10": 3.98, "rev-vdW-DF2": 3.61, "RPBE": 2.51, "r²SCAN+rVV10 on a finer k-mesh": 3.98}, "agreement": "The slab's 2 methods with dispersion agree on the sign, and span 0.37 eV, or 9% of r²SCAN+rVV10's value. RPBE, without dispersion, has the same sign as r²SCAN+rVV10.", "zero_point_term_to_add_eV": {"r²SCAN+rVV10": -0.06}}, {"quantity": "reaction energy before anything leaves", "definition": "The energy of the path's end less that of the surface before the step. The path's end may not be the adsorbed product's lowest form.", "eV": {"r²SCAN+rVV10": 0.19, "rev-vdW-DF2": 0.1, "RPBE": -0.02, "r²SCAN+rVV10 on a finer k-mesh": 0.19}, "agreement": "The slab's 2 methods with dispersion agree on the sign, and span 0.09 eV, or 47% of r²SCAN+rVV10's value.", "zero_point_term_to_add_eV": {"r²SCAN+rVV10": -0.01}}, {"quantity": "desorption energy of what leaves", "definition": "The energy of the products apart less that of the path's end. It includes the surface's relaxation afterwards, and no barrier to it was searched for. The path's end may not be the adsorbed product's lowest form.", "eV": {"r²SCAN+rVV10": 3.8, "rev-vdW-DF2": 3.51, "RPBE": 2.53, "r²SCAN+rVV10 on a finer k-mesh": 3.79}, "agreement": "The slab's 2 methods with dispersion agree on the sign, and span 0.29 eV, or 8% of r²SCAN+rVV10's value. RPBE, without dispersion, has the same sign as r²SCAN+rVV10.", "zero_point_term_to_add_eV": {"r²SCAN+rVV10": -0.05}}], "rate_constants": {"about": "log₁₀ of rates in s⁻¹ over one saddle at one site, by harmonic transition-state theory. Each takes its method's energies, and r²SCAN+rVV10's quantum vibrations of the atoms that the zero-point terms cover, with those under 50 cm⁻¹ raised to that. The spread is that of the methods with dispersion. It isn't the whole error, since tunnelling, other paths, anharmonic motion and the other atoms' entropy are left out. None is given where a barrier is too low for the theory, or from a molecule that the method binds by under 3kT. They haven't been checked against measurements, and aren't rates of growth or etching.", "tables": [{"of": "From the surface before the step over the saddle. The products lie above this saddle, so the whole step can be far slower.", "rates": [{"celsius": 25, "log10_per_second": {"r²SCAN+rVV10": 8.2, "rev-vdW-DF2": 9.3, "RPBE": 10.9}, "spread_in_decades": 1.1}, {"celsius": 250, "log10_per_second": {"r²SCAN+rVV10": 10.2, "rev-vdW-DF2": 10.9, "RPBE": 11.8}, "spread_in_decades": 0.7}, {"celsius": 600, "log10_per_second": {"r²SCAN+rVV10": 11.3, "rev-vdW-DF2": 11.7, "RPBE": 12.3}, "spread_in_decades": 0.4}]}, {"of": "Backwards from the path's end over the saddle.", "rates": [{"celsius": 25, "log10_per_second": {"r²SCAN+rVV10": 11.1, "rev-vdW-DF2": 10.7, "RPBE": 10.3}, "spread_in_decades": 0.4}, {"celsius": 250, "log10_per_second": {"r²SCAN+rVV10": 11.8, "rev-vdW-DF2": 11.5, "RPBE": 11.3}, "spread_in_decades": 0.3}, {"celsius": 600, "log10_per_second": {"r²SCAN+rVV10": 12.2, "rev-vdW-DF2": 12.0, "RPBE": 11.9}, "spread_in_decades": 0.2}]}]}, "notes": ["In the surface after the step the other adsorbed Cl atoms are in the lowest arrangement that was relaxed for this record, so the energies to the gas include their rearranging.", "A separate search found no form of the adsorbed product that lies more than 0.05 eV below the path's end in r²SCAN+rVV10.", "In rev-vdW-DF2 the atoms' moments differ much from r²SCAN+rVV10's in the surface before the step, the saddle, the path's end and the surface after the step.", "In RPBE the atoms' moments differ much from r²SCAN+rVV10's in the surface before the step, the saddle, the path's end and the surface after the step."], "states": {"about": "All of these are r²SCAN+rVV10's, unless a key names another method. An atom's number is its place in the cell, and a bonded neighbour is any atom within about 1.3 times the sum of the covalent radii, which at a saddle can be a mere contact. Energies count from the surface before the step, with any arriving gas far away. An imaginary wavenumber is from DFT's curvature along a direction that the optimiser's model gave, so its size is a lower limit. Atoms' moments are Hirshfeld's. Where a molecule has no bound empty level, its LUMO is a state of its box. A d band's centre is taken from 10 eV below the Fermi level to 5 eV above. The dipole is the whole cell's, and is positive where its positive end is on top.", "in_order": [{"state": "the surface before the step", "is": "a minimum", "energy_eV": 0.0, "lengths_Å": {"Al65–Cl68": 3.24, "Al62–Cl68": 2.34, "Ru55–Cl68": 2.5}, "bonded_neighbours_Å": {"Ru55": "Cl72 2.50, Cl68 2.50, Al60 2.58, Al61 2.59, Al63 2.63, Al47 2.65, Al62 2.66, Al45 2.67, Ru49 2.81, Ru34 3.03, Ru53 3.08, Ru39 3.09", "Al62": "Cl68 2.34, Ru39 2.49, Ru33 2.51, Ru56 2.55, Ru54 2.56, Ru49 2.65, Ru55 2.66, Al46 2.84, Al60 2.95, Al64 2.97, Al47 2.99", "Al65": "Cl66 2.08, Ru51 2.41, Ru49 2.42, Al57 2.72, Al64 2.92", "Cl68": "Al62 2.34, Ru55 2.50, Ru49 2.50"}, "bader_charges_e": {"Ru55": -1.25, "Al62": 2.05, "Al65": 1.96, "Cl68": -0.65}, "moments_muB": {"cell": 2.49, "Ru55": 0.03, "Al62": 0.0, "Al65": 0.0, "Cl68": 0.0}, "work_function_eV": 5.16, "d_band_centres_from_the_fermi_level_eV": {"Ru55": -1.45}, "cell's_moment_by_method_muB": {"r²SCAN+rVV10": 2.5, "rev-vdW-DF2": 0.0, "RPBE": 0.0}, "dipole_e_Å": -0.17}, {"state": "the path's start", "is": "a minimum", "energy_eV": 0.0, "lengths_Å": {"Al65–Cl68": 3.24, "Al62–Cl68": 2.34, "Ru55–Cl68": 2.5}}, {"state": "the saddle", "is": "a saddle", "energy_eV": 0.29, "lengths_Å": {"Al65–Cl68": 2.5, "Al62–Cl68": 2.75, "Ru55–Cl68": 3.07}, "angles_deg": {"Al62–Cl68–Al65": 105, "Ru55–Cl68–Al65": 115}, "imaginary_wavenumber_per_cm": 96, "bonded_neighbours_Å": {"Ru55": "Cl72 2.50, Al60 2.57, Al62 2.61, Al61 2.62, Al63 2.64, Al47 2.64, Al45 2.64, Ru49 2.80, Ru34 3.02, Ru39 3.05, Ru53 3.08", "Al62": "Ru39 2.51, Ru33 2.52, Ru54 2.56, Ru56 2.56, Ru49 2.59, Ru55 2.61, Cl68 2.75, Al46 2.87, Al60 2.96, Al64 2.97, Al47 2.97", "Al65": "Cl66 2.09, Cl68 2.50, Ru49 2.43, Ru51 2.48, Al57 2.80, Al64 2.93", "Cl68": "Ru49 2.50, Al65 2.50, Al62 2.75"}, "bader_charges_e": {"Ru55": -1.36, "Al62": 1.95, "Al65": 2.04, "Cl68": -0.69}, "moments_muB": {"cell": 1.85, "Ru55": -0.5, "Al62": 0.0, "Al65": 0.0, "Cl68": -0.02}, "work_function_eV": 5.27, "dipole_e_Å": -0.24}, {"state": "the path's end", "is": "a minimum", "energy_eV": 0.19, "lengths_Å": {"Al65–Cl68": 2.22, "Al62–Cl68": 3.27, "Ru55–Cl68": 3.68}, "bonded_neighbours_Å": {"Ru55": "Cl72 2.50, Al60 2.54, Al45 2.54, Al62 2.56, Al47 2.59, Al61 2.60, Al63 2.64, Ru49 2.93, Ru34 2.97, Ru39 2.97, Ru53 3.00", "Al62": "Ru39 2.50, Ru33 2.51, Ru55 2.56, Ru54 2.57, Ru49 2.57, Ru56 2.60, Al47 2.88, Al46 2.91, Al60 2.97, Al64 2.98", "Al65": "Cl66 2.10, Cl68 2.22, Ru51 2.47, Ru49 2.54, Al57 2.75, Al64 3.11", "Cl68": "Al65 2.22, Ru49 2.55"}, "bader_charges_e": {"Ru55": -1.6, "Al62": 1.88, "Al65": 2.1, "Cl68": -0.73}, "moments_muB": {"cell": 2.08, "Ru55": -0.04, "Al62": 0.0, "Al65": 0.0, "Cl68": 0.0}, "work_function_eV": 5.32, "dipole_e_Å": -0.27}, {"state": "the surface after the step", "is": "a minimum", "bonded_neighbours_Å": {"Ru55": "Cl72 2.51, Cl67 2.51, Al63 2.56, Al60 2.57, Al62 2.63, Al61 2.65, Al45 2.66, Al47 2.67, Ru53 2.93, Ru49 2.97, Ru34 3.07, Ru39 3.08", "Al62": "Cl72 2.37, Ru39 2.48, Ru33 2.52, Ru56 2.54, Ru54 2.59, Ru49 2.61, Ru55 2.63, Al46 2.87, Al47 2.94, Al60 2.94, Al64 2.98"}, "bader_charges_e": {"Ru55": -1.3, "Al62": 2.06}, "moments_muB": {"cell": 0.61, "Ru55": -0.12, "Al62": 0.0}, "work_function_eV": 4.93, "cell's_moment_by_method_muB": {"r²SCAN+rVV10": 0.6, "rev-vdW-DF2": 0.0, "RPBE": 0.0}, "dipole_e_Å": -0.05}, {"state": "the leaving gas", "is": "a molecule of AlCl₂", "lengths_Å": {"Al65–Cl68": 2.1}, "bonded_neighbours_Å": {"Al65": "Cl66 2.10, Cl68 2.10", "Cl68": "Al65 2.10"}, "bader_charges_e": {"Al65": 1.65, "Cl68": -0.82}, "moments_muB": {"molecule": 1.0, "Al65": 0.79}, "homo_lumo_gap_eV": {"r²SCAN+rVV10": 2.35}}]}, "structures": {"about": "Positions in Å of the reacting groups and the atoms that hold them, with the vacuum along +z. The minima and saddles are r²SCAN+rVV10's. The slab is periodic in its plane, so two bonded atoms may be printed a cell apart.", "the path's start": "Ru49 2.85 4.28 12.41; Ru51 6.08 4.20 12.40; Ru55 0.04 4.26 12.42; Al57 4.50 6.24 12.19; Al62 1.47 2.03 12.21; Al64 4.44 2.25 12.22; Al65 4.49 4.40 14.20; Cl66 4.51 4.42 16.28; Cl68 1.45 3.25 14.21", "the saddle": "Ru49 2.84 4.28 12.35; Ru51 6.04 4.20 12.41; Ru55 0.04 4.24 12.38; Al57 4.50 6.24 12.21; Al62 1.49 2.08 12.22; Al64 4.45 2.23 12.20; Al65 4.36 4.32 14.24; Cl66 4.80 4.78 16.23; Cl68 2.05 3.42 14.55", "the path's end": "Ru49 2.89 4.29 12.41; Ru51 6.05 4.21 12.41; Ru55 -0.04 4.22 12.29; Al57 4.52 6.27 12.19; Al62 1.47 2.15 12.20; Al64 4.45 2.25 12.23; Al65 4.53 4.55 14.33; Cl66 5.27 5.42 16.09; Cl68 2.54 3.72 14.86"}, "notes_on_the_results": {"doubts": ["In r²SCAN+rVV10 this slab is slightly lower with weak magnetic moments, which may be an artefact of the functional.", "The program warned of the electronic state or energy of the saddle (changed order).", "The program warned of the electronic state or energy of the surface after the step (changed order)."]}, "run_times": ["search for an adatom's site with the learned potential PET-MAD and D3(BJ), 2 runs (72 atoms): 467 to 609 s each on 16 vCPUs (AMD EPYC).", "r²SCAN+rVV10 relaxation, with the learned potential PET-MAD choosing the steps, 13 runs (69 to 72 atoms): 117 to 7,329 s each on 16 vCPUs (AMD EPYC, Intel Xeon, Intel Xeon Platinum 8375C).", "r²SCAN+rVV10 single point, with a search for lower electronic states, 16 runs (69 to 72 atoms): 658 to 3,618 s each on 16 vCPUs (AMD EPYC, Intel Xeon, Intel Xeon 6975P-C).", "r²SCAN+rVV10 relaxations of a molecule in the DFT code, from several shapes and spins (3 atoms): 204 s on 8 vCPUs (AMD EPYC).", "starts for a second search with the learned potential PET-MAD and D3(BJ), 2 runs (72 atoms): 125 to 187 s each on 8 vCPUs (AMD EPYC).", "searches for saddles and their ends with a learned potential, and not DFT, 6 runs (72 atoms): 3 to 18 s each on one shared H100.", "single points on a second search's paths with the learned potential PET-MAD and D3(BJ), 2 runs (72 atoms): 25 to 41 s each on 4 vCPUs (AMD EPYC, Intel Xeon).", "search for the step's paths with the learned potential PET-MAD and D3(BJ), 2 runs (72 atoms): 608 to 816 s each on 16 vCPUs (AMD EPYC).", "r²SCAN+rVV10 search for saddles and their ends in the DFT code, with the learned potential PET-MAD choosing the steps (72 atoms): 8,792 s on 16 vCPUs (Intel Xeon).", "relaxations with the learned potential PET-MAD and D3(BJ) (69 atoms): 386 s on 8 vCPUs (AMD EPYC).", "r²SCAN+rVV10 relaxation of a molecule in the DFT code, with the learned potential PET-MAD choosing the steps, 2 runs (3 atoms): 32 to 79 s each on 8 vCPUs (AMD EPYC, Intel Xeon).", "r²SCAN+rVV10 single point of a molecule in the DFT code, with a search for lower electronic states, 3 runs (3 atoms): 33 to 68 s each on 8 vCPUs (AMD EPYC, AMD EPYC 9755).", "rev-vdW-DF2 single point of a molecule in the DFT code, with a search for lower electronic states (3 atoms): 30 s on 8 vCPUs (AMD EPYC 9755).", "RPBE single point of a molecule in the DFT code, with a search for lower electronic states (3 atoms): 35 s on 8 vCPUs (Intel Xeon).", "rev-vdW-DF2 single point, with a search for lower electronic states, 2 runs (72 atoms): 207 to 545 s each on 16 vCPUs (AMD EPYC, Intel Xeon).", "RPBE single point, with a search for lower electronic states, 2 runs (72 atoms): 144 to 245 s each on 16 vCPUs (AMD EPYC, Intel Xeon).", "r²SCAN+rVV10 single point, with a search for lower electronic states, 2 runs (72 atoms): 1,576 to 2,303 s each on 32 vCPUs (Intel Xeon).", "rev-vdW-DF2 single points on 3 structures in the DFT code, with a search for lower electronic states (72 atoms): 509 s on 16 vCPUs (AMD EPYC).", "RPBE single points on 3 structures in the DFT code, with a search for lower electronic states (72 atoms): 1,987 s on 16 vCPUs (Intel Xeon).", "r²SCAN+rVV10 single points on 3 structures in the DFT code, with a search for lower electronic states (72 atoms): 3,867 s on 32 vCPUs (AMD EPYC).", "r²SCAN+rVV10 force constants by finite differences in the DFT code, 4 runs (69 to 72 atoms): 1,747 to 4,846 s each on 16 vCPUs (AMD EPYC, AMD EPYC 9R45, Intel Xeon).", "r²SCAN+rVV10 force constants by finite differences in the DFT code (3 atoms): 231 s on 8 vCPUs (Intel Xeon).", "relaxations with a learned potential, and not DFT (72 atoms): 1 s on one shared H100."]}